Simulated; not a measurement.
{"formula": "Nb2RhPd", "space_group": "P4/mmm", "property": "plasma frequency and Fermi velocity", "method": {"name": "r²SCAN", "program": "The DFT code and BoltzTraP2 26.3.1", "known_error": "In our tests on 28 metals, its plasma frequencies missed the measured ones by 13% in the median and were mostly too high, most of all in the magnets Fe and FeSn, at 1.7 and 2.6 times the measured."}, "notes": ["BoltzTraP2 interpolated the bands from 300 irreducible k-points. The sums over the Fermi surface are at 300 K, without spin–orbit coupling. The plasma frequency is Drude's, unscreened. All electrons are taken to have one mean free path λ, which isn't calculated. Correlations that make electrons heavier are left out."], "structure": {"cell": {"a": 2.818, "c": 7.995}, "sites": [["Nb", "2g", 0, 0, 0.2415], ["Rh", "1c", 0.5, 0.5, 0], ["Pd", "1d", 0.5, 0.5, 0.5]], "relaxed_in": "r²SCAN", "starting_structure": "a calculated one from the Alexandria database"}, "values": {"plasma_frequency_eV": 6.4, "rms_fermi_velocity_1e5_m_per_s": 5.35, "resistivity_times_mean_free_path_1e-16_ohm_m2": 6.8, "lowest_plasma_frequency_eV": 6.07, "highest_plasma_frequency_eV": 6.56, "resistivity_times_mean_free_path_along_best_axis_1e-16_ohm_m2": 6.49, "resistivity_times_mean_free_path_along_worst_axis_1e-16_ohm_m2": 7.51}, "ground_state": {"method": "r²SCAN", "program": "dft", "energy_above_hull_meV_per_atom": 29, "magnetic_order": "none"}, "notes_on_the_results": {"notes": ["The plasma frequency is 6.56 eV in the ab plane and 6.07 along c, with a root mean square of 6.40. On their own k-mesh, these sums have 0.87 states per eV and atom at the Fermi level.", "The resistivity times λ is 6.49 × 10⁻¹⁶ Ω m² in the ab plane and 7.51 along c, with a harmonic mean of 6.80."]}, "run_times": {"this_property": ["r²SCAN single point with band energies, 3 runs (4 atoms, 726 k-points): from 9 s (bands at 320 k-points) to 11 s (bands at 115 k-points) on 4 vCPUs (AMD EPYC), summing to 30 s.", "BoltzTraP2, band interpolation and Boltzmann transport, 2 runs (4 atoms, 7 bands): 13 s (115 irreducible k-points) and 17 s (300 irreducible k-points) on 4 vCPUs (AMD EPYC).", "Together these used 4.0 vCPU-minutes."]}}